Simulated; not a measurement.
{"layers_of": "SiH3", "formula": "SiH3", "series": "Only the coverage changes.", "face": "C54-TiSi₂(131)", "about": "Part of a network of reactions for the thermal atomic layer deposition of TiSi2 on itself. The slab was cut from the crystal at rev-vdW-DF2's lattice (a = 4.805, b = 8.267, c = 8.541 Å), and is 7.5 Å thick, with its lowest 50% of atoms held and Si and Ti outermost. In rev-vdW-DF2 its surface energy is 10% above that of the lowest face that was tried, (111), at chemical potentials midway between those of the film's equilibria with its two neighbouring solids. In rev-vdW-DF2's tests of this slab with Cl, CO and an adatom, a finer k-mesh than the energies' moved an energy of adsorption by up to 0.01 eV (0.8%), a wider cell (where the site was the same) by 0.008 eV (0.5%), and more held layers by 0.01 eV (0.7%), where the percentages are of those energies' mean size. By rev-vdW-DF2's static energies this ending would take up more Si even at the film's Si-poor limit, so a lone fragment here binds to a face that would probably be partly covered. The film is taken to be this form of the crystal, though it may grow in another, or be amorphous.", "method": "Plane-wave PAW DFT in our DFT code. rev-vdW-DF2 made the structures and vibrations, from starts that learned potentials proposed, and r²SCAN+rVV10, optB88-vdW and RPBE are single points on those structures. optB88-vdW is close kin to rev-vdW-DF2, so their agreement shows little. RPBE has no dispersion, so it binds large fragments too weakly, to the slab and to each other. A star marks what is adsorbed. Energies are electronic, with no zero-point energy unless they say so. PET-MAD ran with D3 dispersion. The slab is Ti24Si48, with its lowest 36 atoms held, in a cell of 1.11 nm² by 25 Å, with a dipole correction. Its k-mesh is 2×2 shifted for structures and 3×3 shifted for energies, which are extrapolated from a Gaussian smearing of 0.2 eV. Each energy had a search for lower electronic states. rev-vdW-DF2's also tested for a magnet, and the other methods have spin only where it found one. Each layer is the lowest that was found with every copy whole and touching the slab, and with no atom of the slab over about 1.8 Å from its site. It has to repeat with the cell, so an order that doesn't fit is missed. Copies may not come within bonding distance, of about 1.25 single bonds, except by metal, Si or B atoms, or as bare P. Nothing here tests a layer against breaking up, or against a compound of the film.", "known_errors": ["Against 9 binding energies of H, O and small molecules on Ru, Rh and Ir, derived from measurements, the mean absolute error was 0.33 eV (29% of the mean size) in rev-vdW-DF2, 0.49 (43%) in r²SCAN+rVV10, 0.33 (29%) in optB88-vdW and 0.29 (25%) in RPBE. In rev-vdW-DF2, all of them were too strong. RPBE's error is mostly that of NH₃ and two alkanes, which it binds too weakly or not at all. In rev-vdW-DF2, 7 differences between them of over 0.2 eV (0.61 on average) were 25% off, and 100% had the right sign. So rev-vdW-DF2 missed our pass mark (0.2 eV and 25%, with differences under 50% off and 85% right in sign). Trends between faces are barely tested. No measured case had a halogen, a precursor or a large ligand, or was on Mo or a compound.", "Against the 7 densest layers seen in vacuum on Ru and Rh, the mean absolute error was 0.10 of a layer (17% of the mean size) in rev-vdW-DF2, 0.14 (23%) in r²SCAN+rVV10, 0.10 (17%) in optB88-vdW and 0.08 (14%) in RPBE. Ours end where one more molecule binds by under 30 kT, partly at assumed temperatures, and Cl's and Br's were 56% and 31% too dense in rev-vdW-DF2, though slow sticking may limit the measured ones. Against 2 measured falls of binding with coverage on Ru, the mean absolute error was 0.18 eV (41% of the mean size) in rev-vdW-DF2, 0.15 (34%) in r²SCAN+rVV10, 0.18 (40%) in optB88-vdW and 0.07 (16%) in RPBE. So rev-vdW-DF2 met our pass mark (20% in the layers, and 0.2 eV and 50% in the falls). No measured case was of a large ligand, or on Mo or a compound.", "For 42 random fragments and faces, a search twice as long from another seed differed by 0.010 eV a copy on average over 216 counts (4% of their mean change with coverage), and 0.24 at worst, where no atom of the slab had moved by over 0.8 Å. Where one had, it was 0.037 eV a copy on average over 69 counts (11% of their mean change with coverage), and 0.23 at worst.", "In 54 random cases with no spin in the narrower cells, VASP's r²SCAN+rVV10 gave the changes in a copy's mean energy with coverage within 0.011 eV of this program's on average (2.4% of their mean size), and 0.05 eV at worst."], "search": "At each count the learned potential PET-MAD began 64 to 112 relaxations, of ordered and random arrangements and of changes to the lowest. Another learned potential also ranked the lowest, with short anneals. DFT relaxed up to 4 of each count, and a lower one may exist.", "reaction": "SiH4(g) → SiH3* + 0.5 H2(g)", "how_to_read": "A further copy's energy is the mean for those added since the row before. Structures have z from the clean slab's highest atom, and leave out H. Distances between copies leave out H. Only the last listed copy vibrates, with everything else still, and it needn't be a typical one.", "clean_face_in_rev-vdW-DF2": {"sides_Å": [[11.3, 0.0], [-0.33, 9.78]], "repeats_of_its_smallest_cell": 3, "work_function_eV": 4.38, "highest_atoms_Å": "Si 7.23 2.15 -2.34; Si 3.25 8.67 -2.34; Si 10.89 5.41 -2.34; Ti 9.73 1.04 -2.31; Ti 5.75 7.56 -2.31; Ti 2.09 4.30 -2.31; Si 4.61 3.26 -2.24; Si 0.95 0.00 -2.24; Si 8.27 6.52 -2.24; Si 8.34 4.55 -0.61; Si 4.68 1.29 -0.61; Si 0.70 7.81 -0.61; Ti 10.79 3.55 -0.62; Ti 7.13 0.28 -0.62; Ti 3.15 6.81 -0.62; Si 1.98 2.47 -0.55; Si 9.29 8.99 -0.55; Si 5.63 5.73 -0.55; Si 11.26 1.05 -0.03; Si 7.28 7.57 -0.03; Si 3.62 4.31 -0.03; Ti 6.21 3.27 -0.07; Ti 2.55 0.00 -0.07; Ti 9.87 6.53 -0.07; Si 8.75 2.11 0.00; Si 4.76 8.63 0.00; Si 1.10 5.37 0.00"}, "layers": [{"copies": 1, "per_nm²": 0.9, "each_further_copy_eV": {"rev-vdW-DF2": -1.44, "r²SCAN+rVV10": -1.58, "optB88-vdW": -1.31, "RPBE": -0.91, "range": "0.67 eV, 51% of their mean size (0.27 eV without RPBE)", "signs": "agree"}, "in_rev-vdW-DF2": {"copies_by_their_bonds": {"H to 1 Ti (×2); Si to 3 Si and 2 Ti": 1}, "bonds_to_the_slab_Å": {"H–Ti": "1.91 to 1.97", "Si–Si": "2.49 to 2.61", "Si–Ti": "2.75 to 2.80"}, "mean_bader_charge_e": -0.38, "work_function_eV": 4.6, "largest_move_of_a_slab_atom_Å": 0.23, "the_last_copy's_wavenumbers_cm-1": "191 220 263 493 522 622 714 1139 1220 1260 1342 2078", "structure_Å": "Si 11.06 8.82 1.24"}}, {"copies": 2, "per_nm²": 1.8, "each_further_copy_eV": {"rev-vdW-DF2": -1.29, "r²SCAN+rVV10": -1.42, "optB88-vdW": -1.15, "RPBE": -0.75, "range": "0.67 eV, 58% of their mean size (0.27 eV without RPBE)", "signs": "agree"}, "mean_of_all_copies_eV": {"rev-vdW-DF2": -1.37, "r²SCAN+rVV10": -1.5, "optB88-vdW": -1.23, "RPBE": -0.83}, "in_rev-vdW-DF2": {"copies_by_their_bonds": {"H to 1 Ti (×2); Si to 3 Si and 2 Ti": 2}, "bonds_to_the_slab_Å": {"H–Ti": "1.91 to 1.99", "Si–Si": "2.48 to 2.64", "Si–Ti": "2.77 to 2.87"}, "to_the_nearest_other_copy_Å": "4.86", "mean_bader_charge_e": -0.33, "work_function_eV": 4.73, "largest_move_of_a_slab_atom_Å": 0.21, "the_last_copy's_wavenumbers_cm-1": "178 216 261 484 518 624 709 1110 1202 1254 1401 2078", "structure_Å": "Si -0.25 8.79 1.27; Si 7.42 5.57 1.27"}}, {"copies": 3, "per_nm²": 2.7, "each_further_copy_eV": {"rev-vdW-DF2": -1.17, "r²SCAN+rVV10": -1.26, "optB88-vdW": -1.01, "RPBE": -0.61, "range": "0.65 eV, 64% of their mean size (0.25 eV without RPBE)", "signs": "agree"}, "mean_of_all_copies_eV": {"rev-vdW-DF2": -1.3, "r²SCAN+rVV10": -1.42, "optB88-vdW": -1.15, "RPBE": -0.76}, "in_rev-vdW-DF2": {"copies_by_their_bonds": {"H to 1 Ti (×2); Si to 3 Si and 2 Ti": 3}, "bonds_to_the_slab_Å": {"H–Ti": "1.92 to 1.99", "Si–Si": "2.49 to 2.62", "Si–Ti": "2.83 to 2.88"}, "to_the_nearest_other_copy_Å": "4.90", "mean_bader_charge_e": -0.29, "work_function_eV": 4.78, "largest_move_of_a_slab_atom_Å": 0.2, "the_last_copy's_wavenumbers_cm-1": "173 211 261 497 520 625 703 1107 1204 1254 1381 2081", "structure_Å": "Si 3.75 2.28 1.30; Si 7.41 5.54 1.30; Si -0.23 8.81 1.30"}}, {"copies": 4, "per_nm²": 3.6, "each_further_copy_eV": {"rev-vdW-DF2": -0.59, "r²SCAN+rVV10": -0.6, "optB88-vdW": -0.51, "RPBE": 0.04, "range": "0.64 eV, 147% of their mean size (0.09 eV without RPBE)", "signs": "differ, but only by RPBE's"}, "mean_of_all_copies_eV": {"rev-vdW-DF2": -1.12, "r²SCAN+rVV10": -1.21, "optB88-vdW": -0.99, "RPBE": -0.56}, "in_rev-vdW-DF2": {"copies_by_their_bonds": {"H to 1 Ti (×2); Si to 3 Si and 2 Ti": 3, "H to 1 Ti; Si to 1 Si and 1 Ti": 1}, "bonds_to_the_slab_Å": {"H–Ti": "1.92 to 2.00", "Si–Si": "2.37 to 2.66", "Si–Ti": "2.75 to 2.90"}, "to_the_nearest_other_copy_Å": "3.54 to 4.71", "mean_bader_charge_e": -0.27, "work_function_eV": 4.63, "largest_move_of_a_slab_atom_Å": 0.24, "the_last_copy_is_bonded": "H to 1 Ti (×2); Si to 3 Si and 2 Ti", "the_last_copy's_wavenumbers_cm-1": "180 211 262 503 520 628 703 1120 1203 1260 1368 2083", "structure_Å": "Si 7.49 5.44 1.32; Si 3.74 2.30 1.31; Si 6.78 8.85 1.91; Si -0.22 8.80 1.29"}}, {"copies": 5, "per_nm²": 4.5, "each_further_copy_eV": {"rev-vdW-DF2": -0.6, "r²SCAN+rVV10": -0.65, "optB88-vdW": -0.53, "RPBE": 0.04, "range": "0.69 eV, 152% of their mean size (0.12 eV without RPBE)", "signs": "differ, but only by RPBE's"}, "mean_of_all_copies_eV": {"rev-vdW-DF2": -1.02, "r²SCAN+rVV10": -1.1, "optB88-vdW": -0.9, "RPBE": -0.44}, "in_rev-vdW-DF2": {"copies_by_their_bonds": {"H to 1 Ti (×2); Si to 3 Si and 2 Ti": 3, "H to 1 Ti; Si to 1 Si and 1 Ti": 2}, "bonds_to_the_slab_Å": {"H–Ti": "1.90 to 1.99", "Si–Si": "2.35 to 2.61", "Si–Ti": "2.77 to 2.88"}, "to_the_nearest_other_copy_Å": "3.86 to 4.07", "mean_bader_charge_e": -0.27, "work_function_eV": 4.56, "largest_move_of_a_slab_atom_Å": 0.2, "the_last_copy_is_bonded": "H to 1 Ti; Si to 1 Si and 1 Ti", "the_last_copy's_wavenumbers_cm-1": "141 170 285 353 461 563 727 911 1141 1661 2110 2154", "structure_Å": "Si 7.45 5.51 1.28; Si 3.75 2.27 1.27; Si 5.96 9.23 1.96; Si -0.27 8.83 1.28; Si 2.33 5.97 1.95"}}, {"copies": 6, "per_nm²": 5.4, "each_further_copy_eV": {"rev-vdW-DF2": -0.67, "r²SCAN+rVV10": -0.71, "optB88-vdW": -0.6, "RPBE": 0.0, "range": "0.71 eV, 143% of their mean size (0.11 eV without RPBE)", "signs": "too near zero to tell"}, "mean_of_all_copies_eV": {"rev-vdW-DF2": -0.96, "r²SCAN+rVV10": -1.04, "optB88-vdW": -0.85, "RPBE": -0.36}, "in_rev-vdW-DF2": {"copies_by_their_bonds": {"H to 1 Ti (×2); Si to 3 Si and 2 Ti": 3, "H to 1 Ti; Si to 1 Si and 1 Ti": 3}, "bonds_to_the_slab_Å": {"H–Ti": "1.90 to 1.98", "Si–Si": "2.35 to 2.58", "Si–Ti": "2.79 to 2.85"}, "to_the_nearest_other_copy_Å": "3.86", "mean_bader_charge_e": -0.26, "work_function_eV": 4.48, "largest_move_of_a_slab_atom_Å": 0.19, "the_last_copy_is_bonded": "H to 1 Ti; Si to 1 Si and 1 Ti", "the_last_copy's_wavenumbers_cm-1": "144 171 284 348 464 552 731 910 1123 1678 2105 2148", "structure_Å": "Si 7.41 5.54 1.27; Si 3.76 2.28 1.27; Si 5.96 9.24 1.95; Si -0.23 8.80 1.27; Si 2.31 5.98 1.95; Si 9.95 2.71 1.95"}}, {"copies": 7, "per_nm²": 6.3, "each_further_copy_eV": {"rev-vdW-DF2": 0.12, "r²SCAN+rVV10": 0.18, "optB88-vdW": 0.16, "RPBE": 0.86, "range": "0.74 eV, 224% of their mean size (0.06 eV without RPBE)", "signs": "agree"}, "mean_of_all_copies_eV": {"rev-vdW-DF2": -0.81, "r²SCAN+rVV10": -0.86, "optB88-vdW": -0.71, "RPBE": -0.19}, "in_rev-vdW-DF2": {"copies_by_their_bonds": {"H to 1 Ti; Si to 1 Si and 1 Ti": 3, "H to 1 Ti (×2); Si to 3 Si and 2 Ti": 3, "Si to 1 Si": 1}, "bonds_to_the_slab_Å": {"H–Ti": "1.89 to 2.00", "Si–Si": "2.34 to 2.64", "Si–Ti": "2.73 to 2.86"}, "to_the_nearest_other_copy_Å": "3.25 to 4.11", "mean_bader_charge_e": -0.22, "work_function_eV": 4.53, "largest_move_of_a_slab_atom_Å": 0.23, "the_last_copy_is_bonded": "Si to 1 Si", "the_last_copy's_wavenumbers_cm-1": "78 156 252 281 489 538 852 901 916 2107 2123 2131", "structure_Å": "Si 7.04 9.00 1.90; Si 9.95 2.64 1.92; Si -0.21 8.79 1.25; Si 4.14 7.51 1.88; Si 3.76 2.28 1.29; Si 7.52 5.45 1.29; Si 1.38 5.38 2.57"}}, {"copies": 8, "per_nm²": 7.2, "each_further_copy_eV": {"rev-vdW-DF2": 0.55, "r²SCAN+rVV10": 0.69, "optB88-vdW": 0.58, "RPBE": 1.28, "range": "0.73 eV, 94% of their mean size (0.14 eV without RPBE)", "signs": "agree"}, "mean_of_all_copies_eV": {"rev-vdW-DF2": -0.64, "r²SCAN+rVV10": -0.67, "optB88-vdW": -0.54, "RPBE": -0.01}, "in_rev-vdW-DF2": {"copies_by_their_bonds": {"H to 1 Ti; Si to 1 Si and 1 Ti": 4, "H to 1 Ti (×2); Si to 3 Si and 2 Ti": 2, "Si to 1 Si": 1, "Si to 1 Ti": 1}, "bonds_to_the_slab_Å": {"H–Ti": "1.80 to 1.97", "Si–Si": "2.34 to 2.88", "Si–Ti": "2.57 to 2.81"}, "to_the_nearest_other_copy_Å": "2.99 to 3.70", "contacts_of_bonding_length_between_copies": {"H–Si": 1}, "mean_bader_charge_e": -0.21, "work_function_eV": 4.61, "largest_move_of_a_slab_atom_Å": 0.37, "the_last_copy_is_bonded": "H to 1 Ti (×2); Si to 3 Si and 2 Ti", "the_last_copy's_wavenumbers_cm-1": "199 235 272 524 584 673 792 959 1176 1326 1426 2069", "structure_Å": "Si 8.81 5.73 2.24; Si 7.02 8.96 1.87; Si 3.71 2.21 1.20; Si 4.23 7.48 1.86; Si 1.52 5.30 2.55; Si 10.78 2.19 1.83; Si 7.02 3.34 2.43; Si -0.09 8.70 1.23"}}, {"copies": 9, "per_nm²": 8.1, "each_further_copy_eV": {"rev-vdW-DF2": 0.86, "r²SCAN+rVV10": 1.05, "optB88-vdW": 0.74, "RPBE": 1.73, "range": "0.99 eV, 90% of their mean size (0.31 eV without RPBE)", "signs": "agree"}, "mean_of_all_copies_eV": {"rev-vdW-DF2": -0.47, "r²SCAN+rVV10": -0.48, "optB88-vdW": -0.4, "RPBE": 0.19}, "in_rev-vdW-DF2": {"copies_by_their_bonds": {"Si to 1 Si": 3, "H to 1 Ti; Si to 2 Ti": 2, "H to 1 Ti; Si to 1 Ti": 2, "H to 1 Ti; Si to 1 Si and 2 Ti": 1, "H to 1 Ti; Si to 2 Si and 1 Ti": 1}, "bonds_to_the_slab_Å": {"H–Ti": "1.80 to 1.96", "Si–Si": "2.36 to 2.90", "Si–Ti": "2.56 to 2.78"}, "to_the_nearest_other_copy_Å": "2.41 to 3.65", "contacts_of_bonding_length_between_copies": {"Si–Si": 2}, "mean_bader_charge_e": -0.17, "work_function_eV": 4.54, "largest_move_of_a_slab_atom_Å": 0.32, "the_last_copy_is_bonded": "H to 1 Ti; Si to 2 Si and 1 Ti", "the_last_copy's_wavenumbers_cm-1": "149 224 296 429 576 634 732 908 1062 1464 2060 2202", "structure_Å": "Si 2.42 8.06 1.66; Si 10.65 0.60 2.36; Si 2.97 4.81 2.52; Si 6.67 1.21 1.79; Si 10.19 4.30 1.75; Si 6.51 7.45 2.30; Si 9.95 6.50 2.68; Si 6.29 3.47 2.63; Si 2.70 1.85 1.61"}}], "denser_layers": "With 10 copies PET-MAD's relaxations left no such layer: a copy broke up (31 starts); a copy rose out of contact with the slab (1 start). DFT didn't try that count. So the last row is where the search ended, and a real layer may saturate before or after it.", "lower_structures": ["In rev-vdW-DF2, with 8 in the cell, a start in which a copy broke up ended 0.67 eV a cell lower, so that layer is at best metastable."], "whether_the_methods_agree_on_further_copies": {"margin_eV": 0.05, "on_each_member's_sign": {"agree": 6, "disagree": 0, "too_close_to_tell": 3}, "on_each_pair's_order": {"agree": 33, "disagree": 0, "too_close_to_tell": 3}}, "run_times": ["a search for a fragment's layers with the learned potential PET-MAD (120 atoms): 3,384 s on 16 vCPUs (AMD EPYC).", "anneals by molecular dynamics, and relaxations with a learned potential, and not DFT, 9 runs (76 to 108 atoms): 72 to 117 s each on one shared H100.", "relaxations with a learned potential, and not DFT, 9 runs (76 to 108 atoms): 1 to 2 s each on one shared H100.", "rev-vdW-DF2 relaxation of a slab in our DFT code, 36 runs (72 to 108 atoms): 31 to 615 s each on 16 vCPUs (AMD EPYC, Intel Xeon).", "rev-vdW-DF2 single point on a slab in our DFT code, with a search for lower electronic states, 11 runs (72 to 108 atoms): 14 to 1,180 s each on 16 vCPUs (AMD EPYC, Intel Xeon).", "r²SCAN+rVV10 single point on a slab in our DFT code, with a search for lower electronic states, 10 runs (72 to 108 atoms): 97 to 500 s each on 16 vCPUs (AMD EPYC, Intel Xeon).", "optB88-vdW single point on a slab in our DFT code, with a search for lower electronic states, 10 runs (72 to 108 atoms): 31 to 135 s each on 16 vCPUs (AMD EPYC, Intel Xeon).", "RPBE single point on a slab in our DFT code, with a search for lower electronic states, 10 runs (72 to 108 atoms): 26 to 70 s each on 16 vCPUs (AMD EPYC, Intel Xeon).", "rev-vdW-DF2 force constants of an adsorbate by finite differences in our DFT code, 9 runs (76 to 108 atoms): 185 to 670 s each on 16 vCPUs (AMD EPYC, Intel Xeon)."]}